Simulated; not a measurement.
{"formula": "CuInZrSe3", "space_group": "P2_1/m", "property": "orbital make-up of the electronic states", "method": {"name": "r²SCAN, with Löwdin's projections of the states", "program": "our DFT code", "known_error": "In our tests on 61 crystals, our DFT code and VASP agreed within 0.05 eV on a centre and 1 point on a share nine times in ten, but another choice of orbitals often changes a share by 10 to 60% of itself, and typically moves a centre by 0.1 eV, or by 0.3 for an early metal's d and 0.7 for a metal's p."}, "notes": ["Our DFT code projects the states on free atoms' orbitals, made orthogonal by Löwdin's method, and our own script averages over energy, so counts and shares are approximate.", "A shell's centre is the mean energy of the middle 80% of its filled states, over all its element's atoms, and its marks are the means around their 10% and 90% points. Its count includes its share of the bonds, so a formally empty shell has one too.", "Energies are from the valence-band top, and states are counted down to −12 eV, or −17 for In 5s, In 5p, Zr 4d and Se 4p. A shell may have gaps between its marks, so its centre is a mean and needn't be a level. Weight in a distant band can pull a mark far out, and the centre too.", "The shares of the highest filled and the lowest empty state are means over any states that are degenerate with them. Those within 0.3 eV can differ, since a flatter band nearby can outweigh that state.", "The rest of the states lies in shells that aren't named, such as most elements' outer s, or in no orbital, as between the atoms. Most metals' empty p shells aren't projected on, so their neighbours' counts and shares take in part of that weight.", "These states are calculated without spin–orbit coupling, which would split In 5p and Se 4p.", "The remaining notes are on the crystal's structure and ground state.", "r²SCAN puts Cu's and Ag's filled d levels too high, so such a compound's gap is typically 0.6 to 1.1 eV too narrow, and can close."], "values": {"filled_shells": {"Cu 3d": {"electrons_per_atom": 9.7, "centre_eV": -2.49, "lower_mark_eV": -3.9, "upper_mark_eV": -1.2}, "In 5s": {"electrons_per_atom": 1.9, "centre_eV": -3.45, "lower_mark_eV": -5.8, "upper_mark_eV": -1.0}, "In 5p": {"electrons_per_atom": 0.9, "centre_eV": null, "lower_mark_eV": null, "upper_mark_eV": -1.7}, "Zr 4d": {"electrons_per_atom": 2.7, "centre_eV": null, "lower_mark_eV": null, "upper_mark_eV": -1.1}, "Se 4p": {"electrons_per_atom": 4.6, "centre_eV": -3.19, "lower_mark_eV": -5.2, "upper_mark_eV": -1.1}}, "shares_within_0.3_eV_of_the_valence_band_top_percent": {"Se 4p": 52, "Cu 3d": 24, "Zr 4d": 12, "In 5s": 9, "In 5p": 1, "the rest": 2}, "shares_within_0.3_eV_of_the_conduction_band_bottom_percent": {"Zr 4d": 72, "Se 4p": 14, "In 5p": 4, "Cu 3d": 2, "In 5s": 1, "the rest": 7}, "shares_of_the_highest_filled_state_percent": {"Se 4p": 57, "In 5s": 15, "Cu 3d": 15, "Zr 4d": 8, "In 5p": 2, "the rest": 3}, "shares_of_the_lowest_empty_state_percent": {"Zr 4d": 70, "Se 4p": 12, "In 5p": 7, "Cu 3d": 2, "In 5s": 1, "the rest": 9}}, "structure": {"cell": {"a": 8.103, "b": 3.856, "c": 10.15, "beta": 111.98}, "sites": [["Cu", "2e", 0.0787, 0.25, 0.1014], ["In", "2e", 0.2747, 0.25, 0.8015], ["Zr", "2e", 0.6976, 0.25, 0.6673], ["Se", "2e", 0.0744, 0.25, 0.3389], ["Se", "2e", 0.5577, 0.25, 0.3715], ["Se", "2e", 0.7569, 0.25, 0.9402]], "relaxed_in": "r²SCAN", "starting_structure": "a calculated one from the Open Quantum Materials Database"}, "ground_state": {"method": "r²SCAN", "program": "our DFT code", "energy_above_hull_meV_per_atom": 66, "magnetic_order": "none"}, "notes_on_the_results": {"notes": ["Part of In 5p lies far down, among the s bands, which pull its lower mark down to −13.4 eV, and can pull its centre too, which comes out at −5.20 eV, so neither is given as a value.", "Part of Zr 4d lies far down, among the s bands, which pull its lower mark down to −9.2 eV, and can pull its centre too, which comes out at −3.35 eV, so neither is given as a value."]}, "run_times": {"this_property": ["Our DFT code, r²SCAN single point with density of states (12 atoms, 96 k-points, 720-point k-mesh for the density of states): 43 s on 16 vCPUs (AMD EPYC)."]}}